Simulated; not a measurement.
{"material": "amorphous SiO₂/largely crystalline HfO₂ with an oxide layer of 50% Mg and 50% Y", "family": "dipole layers between amorphous silica and largely crystalline hafnia", "design": {"dopant": "Mg", "codopant": "Y", "share": 50}, "added_cations_1e14_per_cm2": {"Mg": 3.63, "Y": 3.63}, "method": "Learned potentials made this structure. NEP89 quenched the two films, and PET-MAD relaxed them, and then, with every mass set to 25 u, melted the middle of the stack at 5000 K, held it at 3200 K for 4.5 ps, cooled it to 1400 K in 9 ps and then to 100 K, and relaxed it. r²SCAN at 500 eV (PAW, Γ point, dipole correction) then relaxed it for up to 12 steps, towards 0.12 eV/Å. Atoms tagged 0 stayed where the potentials put them, and those tagged 2 moved as one body. The undoped stacks' and crystalline oxides' values were calculated beforehand in the DFT code, with the same PAW files. A threshold shift is the vacuum step of a blank, which is the same stack with a layer of HfO₂, less this stack's.", "check_against_measurements": "This method missed its check: for six elements, differences between mean shifts were 0.32 V off, where 0.25 was allowed and predicting no change gives 0.44. That supports a large change's direction, and not its size. The other quantities are unchecked. Measured with Y alone, in other stacks: −0.14 V for 0.1 nm of its oxide, and −0.22 V for 0.7 nm (Zheng et al., IEEE Transactions on Electron Devices, 2022).", "limits": "There is no silicon channel, gate metal or fixed charge, and the layer was put at the interface by hand. The potentials have no explicit long-range electrostatics. PET-MAD's energies favour large dipoles more than r²SCAN's do, so it probably exaggerates differences between layers. The slab's free faces can set its gap. The melt's height is fixed by an assumed volume for each oxide, which the added thickness mostly repeats.", "note": "This is one small glass. Its step scatters from glass to glass by 0.6 to 1.2 V, depending on the layer, so only the mean of many is a prediction. A state's shares are as the DFT code divides it among the atoms, and another division would give other shares.", "zero_of_the_shifts": "The blank only adds HfO₂ to HfO₂, which should shift nothing, yet its vacuum step lies 0.26 ± 0.05 V from that of the stack with no layer, for an unknown cause. So the zero of these shifts is unsure by about that much, and those from the blank were mostly more negative than the measured ones.", "threshold_shift_of_all_cells_V": {"mean": -0.422, "standard_error": 0.072, "cells": 128, "mean_from_the_stack_with_no_layer": -0.158}, "r2SCAN": {"vacuum_step_hafnia_less_silica_eV": 0.455, "slab_gap_eV": 3.179, "highest_filled_state_shares": {"O": 0.95, "Si": 0.0, "Hf": 0.05, "Mg": 0.0, "Y": 0.0}, "lowest_empty_state_shares": {"O": 0.57, "Si": 0.07, "Hf": 0.18, "Mg": 0.06, "Y": 0.13}, "threshold_shift_V": -1.807, "largest_force_left_eV_per_angstrom": 0.098, "dopants": {"Mg": {"effective_coordination_number": 4.28, "oxygen_bond_angstrom": 2.063, "share_of_its_oxygens_on_Si": 0.6, "share_of_its_oxygens_on_Hf": 0.4}, "Y": {"effective_coordination_number": 4.93, "oxygen_bond_angstrom": 2.259, "share_of_its_oxygens_on_Si": 0.12, "share_of_its_oxygens_on_Hf": 0.75}}, "Si_O_Si_bridges": 44, "oxygens_on_one_Si": 9, "O_O_bonds": 0}, "structure_from_the_learned_potentials": {"cell_angstrom": [10.5, 10.5, 29.0], "elements": "O O O O Si O O Si O Si O Si O O O O O Si Si O O Si Si Si O Si O O O Si O O O Si Si O O O Si O Si O O Si O Si O O Si O O O O O Si O O O O O O Si O Si Si O O O Si O O Si O O Hf O O O O O Hf O Hf Hf O O O Hf Hf O Hf Hf O O Hf Hf O O O O O O O O O Hf O O Hf Hf O O O O O O O Hf O O O Hf Hf Hf O Hf Hf O O O Hf O O O Hf O O O Hf O Hf O Hf O Mg O Mg Mg O O O O Y O O Y Y O Mg O Y O", "tags": "111010101100111010101010011111110101000001110000000000011001110011110001112212122212112122222111111122121221212212112121112111222212211221112122111111111111111111", "positions_angstrom": [[2.403, 0.384, 14.943], [7.732, 8.282, 9.945], [9.681, 2.333, 12.305], [5.884, 2.443, 5.772], [0.63, 1.702, 11.791], [0.564, 1.267, 5.687], [7.045, 2.084, 12.459], [8.22, 1.629, 8.572], [8.813, 6.004, 9.629], [4.192, 5.129, 10.876], [4.979, 0.571, 7.537], [3.121, 4.092, 7.955], [6.556, 8.947, 12.353], [0.491, 9.2, 9.981], [8.005, 6.761, 12.042], [8.508, 2.124, 5.532], [9.183, 9.142, 11.953], [9.2, 8.319, 6.149], [1.524, 8.185, 9.248], [8.0, 7.351, 5.543], [5.623, 1.035, 10.058], [5.835, 0.018, 8.79], [7.812, 8.345, 11.572], [1.862, 1.843, 9.049], [3.276, 1.653, 5.903], [4.401, 7.785, 9.331], [8.41, 1.945, 10.116], [3.36, 4.824, 9.421], [10.346, 5.447, 11.724], [1.144, 6.371, 11.36], [8.002, 4.211, 11.418], [1.148, 6.682, 9.783], [7.012, 6.582, 7.82], [8.791, 5.606, 11.196], [3.934, 6.487, 6.442], [3.012, 8.477, 9.825], [9.583, 1.3, 7.769], [5.411, 6.386, 5.747], [4.66, 1.943, 6.722], [0.157, 7.94, 5.5], [6.974, 6.236, 6.219], [0.805, 0.112, 12.161], [3.153, 1.752, 10.007], [8.259, 2.601, 11.554], [1.915, 0.639, 7.958], [9.534, 1.0, 6.165], [1.792, 3.168, 8.087], [2.84, 7.321, 5.582], [8.152, 7.243, 8.78], [7.395, 0.229, 8.384], [2.162, 9.77, 5.697], [4.149, 7.168, 7.883], [7.429, 4.682, 5.901], [3.195, 5.057, 6.667], [1.643, 8.293, 6.08], [5.181, 9.532, 14.608], [4.844, 6.617, 10.396], [9.048, 9.944, 5.898], [7.467, 2.858, 7.814], [10.089, 2.042, 15.348], [4.828, 3.529, 11.024], [6.335, 9.042, 15.702], [4.41, 3.12, 7.811], [1.981, 0.748, 6.312], [4.51, 1.904, 10.863], [0.679, 1.87, 10.173], [5.434, 9.013, 9.166], [1.568, 2.58, 12.752], [7.337, 3.072, 6.206], [9.196, 7.953, 7.752], [1.437, 8.235, 7.676], [0.252, 9.205, 11.588], [1.752, 1.183, 18.959], [9.535, 1.286, 18.094], [2.258, 0.516, 23.072], [0.505, 6.914, 23.496], [2.563, 5.598, 11.794], [2.261, 9.762, 21.488], [7.152, 0.344, 19.314], [5.759, 9.77, 21.484], [9.257, 0.517, 23.07], [5.758, 7.243, 21.685], [9.354, 3.859, 19.044], [5.758, 0.52, 23.069], [5.987, 2.202, 14.804], [7.426, 10.184, 15.783], [5.758, 1.993, 21.679], [6.165, 3.722, 13.542], [7.509, 8.356, 21.968], [7.509, 4.474, 23.441], [5.758, 5.769, 23.073], [0.509, 3.102, 21.97], [4.009, 4.473, 23.445], [0.47, 3.154, 19.934], [2.329, 9.818, 19.318], [2.274, 3.066, 18.945], [9.114, 8.961, 17.823], [5.407, 8.71, 17.106], [0.963, 4.052, 17.699], [6.782, 6.278, 17.536], [0.508, 4.472, 23.441], [9.259, 7.238, 21.675], [8.478, 3.91, 17.087], [7.511, 6.916, 23.495], [4.516, 0.426, 19.098], [7.509, 3.106, 21.967], [2.258, 7.235, 21.682], [2.001, 9.63, 17.355], [4.007, 8.354, 21.972], [4.658, 3.138, 16.302], [7.508, 9.724, 23.443], [0.507, 9.722, 23.439], [4.919, 5.355, 12.539], [2.258, 1.985, 21.68], [4.119, 3.036, 19.803], [3.819, 3.491, 14.304], [4.006, 6.915, 23.5], [3.107, 5.281, 13.824], [9.259, 1.988, 21.681], [2.991, 2.373, 17.024], [9.638, 5.82, 18.974], [4.85, 6.415, 16.598], [4.008, 3.106, 21.97], [9.193, 10.216, 19.294], [3.934, 8.483, 19.788], [8.432, 7.197, 18.318], [2.258, 5.766, 23.074], [5.758, 4.521, 21.486], [4.007, 1.665, 23.496], [4.009, 9.724, 23.445], [5.672, 9.339, 19.263], [7.507, 1.667, 23.494], [9.256, 9.766, 21.485], [6.641, 7.49, 15.187], [5.855, 2.008, 19.366], [9.259, 4.515, 21.484], [0.508, 1.663, 23.499], [0.494, 9.105, 19.778], [7.83, 5.361, 15.907], [6.086, 2.355, 17.443], [9.258, 5.768, 23.068], [7.584, 3.114, 19.796], [0.509, 8.352, 21.967], [2.26, 4.514, 21.489], [5.603, 7.51, 13.446], [4.191, 4.753, 17.384], [5.991, 0.417, 13.314], [3.026, 1.682, 13.675], [3.973, 6.933, 14.559], [1.008, 7.828, 12.147], [7.45, 8.267, 19.775], [5.749, 4.9, 15.35], [1.146, 1.13, 16.651], [4.408, 1.272, 12.354], [7.98, 4.319, 14.161], [0.967, 5.91, 16.772], [8.168, 1.716, 16.333], [1.305, 5.061, 14.648], [0.098, 3.393, 14.054], [2.91, 7.034, 16.835], [3.216, 9.071, 15.702], [9.334, 6.548, 16.384]]}, "structure_after_r2SCAN": {"cell_angstrom": [10.5, 10.5, 29.0], "elements": "O O O O Si O O Si O Si O Si O O O O O Si Si O O Si Si Si O Si O O O Si O O O Si Si O O O Si O Si O O Si O Si O O Si O O O O O Si O O O O O O Si O Si Si O O O Si O O Si O O Hf O O O O O Hf O Hf Hf O O O Hf Hf O Hf Hf O O Hf Hf O O O O O O O O O Hf O O Hf Hf O O O O O O O Hf O O O Hf Hf Hf O Hf Hf O O O Hf O O O Hf O O O Hf O Hf O Hf O Mg O Mg Mg O O O O Y O O Y Y O Mg O Y O", "tags": "111010101100111010101010011111110101000001110000000000011001110011110001112212122212112122222111111122121221212212112121112111222212211221112122111111111111111111", "positions_angstrom": [[2.249, 0.351, 14.745], [7.709, 8.283, 9.918], [9.653, 2.365, 12.262], [5.884, 2.443, 5.772], [0.591, 1.71, 11.764], [0.564, 1.267, 5.687], [7.005, 2.069, 12.379], [8.22, 1.629, 8.572], [8.835, 6.007, 9.59], [4.182, 5.146, 10.856], [4.979, 0.571, 7.537], [3.121, 4.092, 7.955], [6.489, 8.92, 12.268], [0.451, 9.203, 9.959], [7.979, 6.74, 11.985], [8.508, 2.124, 5.532], [9.13, 9.137, 11.932], [9.2, 8.319, 6.149], [1.494, 8.19, 9.249], [8.0, 7.351, 5.543], [5.627, 1.054, 10.03], [5.835, 0.018, 8.79], [7.771, 8.327, 11.549], [1.862, 1.843, 9.049], [3.276, 1.653, 5.903], [4.376, 7.803, 9.325], [8.432, 1.9, 10.108], [3.37, 4.825, 9.409], [10.307, 5.427, 11.691], [1.087, 6.373, 11.33], [7.964, 4.194, 11.279], [1.108, 6.684, 9.753], [7.012, 6.582, 7.82], [8.761, 5.588, 11.15], [3.934, 6.487, 6.442], [2.984, 8.479, 9.827], [9.583, 1.3, 7.769], [5.411, 6.386, 5.747], [4.66, 1.943, 6.722], [0.157, 7.94, 5.5], [6.974, 6.236, 6.219], [0.736, 0.12, 12.129], [3.158, 1.769, 9.99], [8.23, 2.603, 11.518], [1.915, 0.639, 7.958], [9.534, 1.0, 6.165], [1.792, 3.168, 8.087], [2.84, 7.321, 5.582], [8.152, 7.243, 8.78], [7.395, 0.229, 8.384], [2.162, 9.77, 5.697], [4.149, 7.168, 7.883], [7.429, 4.682, 5.901], [3.195, 5.057, 6.667], [1.643, 8.293, 6.08], [4.999, 9.455, 14.415], [4.832, 6.636, 10.368], [9.048, 9.944, 5.898], [7.467, 2.858, 7.814], [9.995, 2.021, 15.176], [4.83, 3.529, 11.043], [6.216, 9.018, 15.463], [4.41, 3.12, 7.811], [1.981, 0.748, 6.312], [4.514, 1.897, 10.853], [0.668, 1.861, 10.145], [5.409, 9.024, 9.154], [1.546, 2.602, 12.682], [7.337, 3.072, 6.206], [9.196, 7.953, 7.752], [1.437, 8.235, 7.676], [0.192, 9.21, 11.566], [1.769, 1.185, 18.752], [9.538, 1.268, 17.877], [2.279, 0.53, 22.802], [0.526, 6.928, 23.227], [2.498, 5.601, 11.734], [2.282, 9.776, 21.218], [7.163, 0.361, 19.004], [5.78, 9.784, 21.215], [9.278, 0.531, 22.8], [5.779, 7.257, 21.416], [9.38, 3.869, 18.79], [5.779, 0.534, 22.799], [5.874, 2.186, 14.65], [7.252, 10.23, 15.347], [5.779, 2.007, 21.409], [6.029, 3.706, 13.39], [7.53, 8.37, 21.698], [7.53, 4.488, 23.172], [5.779, 5.783, 22.803], [0.531, 3.116, 21.7], [4.03, 4.487, 23.175], [0.487, 3.181, 19.676], [2.34, 9.819, 19.077], [2.285, 3.069, 18.718], [9.077, 8.979, 17.504], [5.393, 8.719, 16.91], [0.898, 3.962, 17.42], [6.731, 6.288, 17.352], [0.529, 4.486, 23.172], [9.28, 7.252, 21.406], [8.46, 3.922, 16.856], [7.532, 6.93, 23.225], [4.531, 0.434, 18.838], [7.53, 3.12, 21.698], [2.279, 7.249, 21.412], [1.912, 9.632, 17.145], [4.028, 8.368, 21.702], [4.611, 3.148, 16.152], [7.53, 9.738, 23.173], [0.528, 9.736, 23.169], [4.846, 5.401, 12.466], [2.279, 1.999, 21.411], [4.135, 3.031, 19.54], [3.758, 3.493, 14.168], [4.027, 6.929, 23.23], [2.994, 5.264, 13.756], [9.28, 2.002, 21.411], [2.96, 2.341, 16.796], [9.729, 5.857, 18.62], [4.751, 6.42, 16.475], [4.029, 3.12, 21.7], [9.188, 10.168, 19.048], [3.949, 8.485, 19.525], [8.425, 7.213, 18.032], [2.279, 5.78, 22.804], [5.779, 4.535, 21.217], [4.028, 1.679, 23.226], [4.03, 9.738, 23.176], [5.68, 9.356, 19.024], [7.528, 1.681, 23.224], [9.277, 9.78, 21.215], [6.55, 7.472, 14.976], [5.876, 2.014, 19.144], [9.28, 4.529, 21.214], [0.529, 1.677, 23.23], [0.492, 9.084, 19.518], [7.732, 5.354, 15.7], [6.092, 2.417, 17.236], [9.279, 5.782, 22.798], [7.612, 3.121, 19.532], [0.53, 8.366, 21.698], [2.281, 4.528, 21.219], [5.441, 7.529, 13.294], [4.068, 4.758, 17.223], [6.0, 0.446, 13.39], [2.991, 1.674, 13.601], [3.854, 6.917, 14.443], [0.953, 7.829, 12.117], [7.517, 8.322, 19.506], [5.655, 4.903, 15.202], [1.067, 1.142, 16.478], [4.397, 1.251, 12.32], [7.857, 4.313, 13.959], [0.844, 5.916, 16.704], [8.115, 1.686, 16.189], [1.197, 5.077, 14.52], [0.038, 3.42, 13.976], [2.799, 7.031, 16.695], [3.037, 9.028, 15.464], [9.235, 6.557, 16.115]]}, "run_times": ["melt and quench of 2 cells with the learned potential PET-MAD, 64 runs (162 atoms): 3,751 to 5,517 s each on 4 vCPUs (AMD EPYC).", "r²SCAN relaxation, 128 runs (162 atoms): 134 to 1,151 s each on 16 vCPUs (AMD EPYC, Intel Xeon).", "HSE06 single point, 4 runs (162 atoms): 426 to 586 s each on 16 vCPUs (AMD EPYC)."]}